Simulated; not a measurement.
{"formula": "GeS", "space_group": "Pnma", "property": "an insulator's gap by self-consistent GW, with excitons in the screening", "method": {"name": "QSGW with the vertex, starting from the crystal as relaxed in r²SCAN+rVV10", "program": "VASP 6.6.1; our DFT code", "as_run": ["QSGW with the vertex, by VASP on top of our DFT code's G₀W₀, on the structure that r²SCAN+rVV10 relaxed in our DFT code, without spin–orbit coupling or phonons. Starting from HSE06, the levels and orbitals are iterated in both G and the screening, first plainly and then with the attraction between electrons and holes in the screening."], "by_quantity": ["band gap, least direct gap: QSGW with the vertex"], "in_general": "Quasiparticle self-consistent GW, with a vertex that adds the attraction between electrons and holes to its screening, and so removes most of plain QSGW's excess. A like method missed measured gaps by 0.3 eV on average over 101 crystals (Großmann and colleagues, 2025). Spin–orbit coupling and phonons, which both narrow gaps, are left out. Our DFT code calculates the first step and VASP the further cycles. Our own scripts extrapolate the first step in plane waves and k-points, add the cycles' change, corrected for their coarse mesh, and interpolate onto denser bands.", "caveats": ["The vertex's step is from 16 k-points, with 40 filled bands and 15 empty ones. The numerical error is about ±0.15 eV, its largest part from the vertex's bands and cycles."]}, "notes": ["QSGW with the vertex, by VASP on top of our DFT code's G₀W₀, on the structure that r²SCAN+rVV10 relaxed in our DFT code, without spin–orbit coupling or phonons. Starting from HSE06, the levels and orbitals are iterated in both G and the screening, first plainly and then with the attraction between electrons and holes in the screening.", "The attraction between electrons and holes makes the electrons screen more strongly, and that is what narrows the gap."], "structure": {"cell": {"a": 10.574, "b": 3.604, "c": 4.424}, "sites": [["Ge", "4c", 0.1244, 0.25, 0.1302], ["S", "4c", 0.3476, 0.25, 0.9902]], "relaxed_in": "r²SCAN+rVV10", "starting_structure": "a measured one from the Crystallography Open Database"}, "values": {"band_gap_by_QSGW_with_the_vertex_in_eV": 1.94, "least_direct_gap_by_QSGW_with_the_vertex_in_eV": 1.97}, "notes_on_the_results": {"notes": ["Band gap by QSGW with the vertex: 1.94 eV, indirect, from Γ to a point near k = (0, 0.33, 0). The least direct gap is 1.97 eV, at Γ. Other k-points, in another valley or along a flat band, lie so near an edge in energy that whether the gap is direct is too close to tell. Here k is in the reciprocal axes of the conventional cell.", "Between the two edge states HSE06 gives a gap of 1.71 eV, one step of GW from it gives 1.94, QSGW gives 2.05 and QSGW with the vertex gives 1.94."], "on_the_method": {"uncertainty_of_the_calculation": {"band gap": "0.15 eV"}}}, "run_times": {"this_calculation": ["Our DFT code, G₀W₀@HSE06 quasiparticle energies with their ground state, 2 runs (8 atoms, 423 bands, 100 eV screening cutoff): 9.5 min (40 k-points) and 18 min (96 k-points) on 16 vCPUs (Intel Xeon).", "Our DFT code, G₀W₀@r²SCAN quasiparticle energies with their ground state, 4 runs (8 atoms, 6 k-points): from 20 s (423 bands, 100 eV screening cutoff) to 8.4 min (1,645 bands, 260 eV screening cutoff) on 4 vCPUs (Intel Xeon), summing to 11 min.", "Our DFT code, r²SCAN+rVV10 single point with band energies, 2 runs (8 atoms, 60 k-points): 9 s (bands at 35 k-points) and 11 s (bands at 2 k-points) on 4 vCPUs (Intel Xeon)."]}}